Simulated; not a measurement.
{"formula": "K3Co2O4", "space_group": "C2/c", "property": "band gap", "method": {"name": "HSE06, without phonons or spin–orbit coupling", "program": "dft", "known_error": "In our tests on 44 magnetic insulators of 3d metals, HSE06 missed the measured gap, mostly an edge of absorption, by 0.7 eV on average, and was usually too wide."}, "notes": ["The least direct gap is taken within one spin.", "Excitations within a partly filled d shell can absorb light far below this gap.", "Coordinates of k are in the reciprocal axes of the conventional cell.", "The remaining notes are on the crystal's structure and ground state.", "r²SCAN+U can choose the wrong magnetic order, or give one to a crystal that really has none.", "With a U, an order of the d orbitals can distort a crystal far more than it really does."], "caution": "The crystal's structure or ground state is in some doubt; see the notes after the results.", "structure": {"cell": {"a": 6.084, "b": 9.137, "c": 10.565, "beta": 90.83}, "sites": [["K", "4e", 0, 0.2978, 0.25], ["K", "8f", 0.0039, 0.3523, 0.5718], ["Co", "4a", 0, 0, 0], ["Co", "4e", 0, 0.9328, 0.25], ["O", "8f", 0.2004, 0.0733, 0.8859], ["O", "8f", 0.2056, 0.0662, 0.6134]], "relaxed_in": "r²SCAN+U (U = 2.3 eV on Co)", "starting_structure": "a guess, made by putting other elements into another crystal's structure, and relaxing or resizing it with learned potentials"}, "values": {"band_gap_eV": 2.61, "gap_type": "indirect", "valence_top_at": "Γ", "conduction_bottom_at": "zone-boundary point k = (0, 1, 0)", "least_direct_gap_eV": 2.7, "least_direct_gap_at": "Γ", "sizes_of_the_largest_moments_within_atomic_spheres_μB": {"Co": 1.68}}, "ground_state": {"method": "r²SCAN+U", "program": "dft", "energy_above_hull_meV_per_atom": 12, "band_gap_eV": 1.59, "magnetic_order": "ferromagnetic", "kind_of_order_is_decided_in_this_method": false}, "notes_on_the_results": {"notes": ["Both edges belong to the minority spin.", "The remaining notes are on the crystal's structure and ground state.", "The crystal's relaxation began in space group Cmcm with 18 atoms in the primitive cell, and didn't keep that symmetry.", "The magnetic order is undecided, since the lowest states are too close to rank with confidence.", "The gap depends on the order: in r²SCAN+U and on the same k-points, another state, with opposed spins and no net moment, has a gap that is 0.11 eV wider."]}, "run_times": {"this_property": ["HSE06 single point with band energies (18 atoms, 30 k-points, bands at 5 k-points, spin-polarised): 77 s on 16 vCPUs (Intel Xeon)."]}}